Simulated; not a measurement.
{"formula": "Na3Li(SO4)2·6H2O", "space_group": "R3c", "property": "relaxed structure and ground state", "method": {"name": "PBE", "program": "dft", "in_general": "The crystal is relaxed with density functional theory in a plane-wave PAW code, using PBE, a GGA functional, with spin. DFT starts from a learned potential's guess (PET-MAD or PET-OMat) where that lies near the starting structure, and from the starting structure too where the guess goes far. A few collinear magnetic orders are tried wherever a moment survives, and the relaxation keeps the starting symmetry unless such an order lowers it. All this is at 0 K, for perfectly ordered crystals, without zero-point energy, spin–orbit coupling, a Hubbard U or long-range dispersion forces."}, "values": {"volume_Å3_per_atom": 10.11, "density_g_per_cm3": 1.93, "formation_energy_eV_per_atom": -1.376, "band_gap_eV": 5.1, "least_direct_gap_eV": 5.1, "magnetic_order": "none"}, "structure": {"cell": {"a": 8.544, "c": 30.696}, "sites": [["Na", "18b", 0.026, 0.2658, 0], ["Li", "6a", 0, 0, 0.2583], ["H", "18b", -0.0052, 0.3187, 0.8748], ["H", "18b", 0.0399, 0.4354, 0.457], ["H", "18b", 0.106, 0.3386, 0.4245], ["H", "18b", 0.1504, 0.46, 0.2387], ["S", "6a", 0, 0, 0.1472], ["S", "6a", 0, 0, 0.3997], ["O", "6a", 0, 0, 0.1951], ["O", "6a", 0, 0, 0.4484], ["O", "18b", 0.0672, 0.1887, 0.3829], ["O", "18b", 0.1194, 0.4316, 0.2075], ["O", "18b", 0.1481, 0.4298, 0.4482], ["O", "18b", 0.1909, 0.4854, 0.2967]], "relaxed_in": "PBE", "starting_structure": "a calculated one from the Open Quantum Materials Database", "before_relaxation": {"space_group": "R3c", "cell": {"a": 8.251, "c": 29.656}, "sites": [["Na", "18b", 0.03, 0.2608, 0], ["Li", "6a", 0, 0, 0.2619], ["H", "18b", 0.0055, 0.3261, 0.8746], ["H", "18b", 0.0327, 0.4371, 0.4593], ["H", "18b", 0.0995, 0.3383, 0.4242], ["H", "18b", 0.1503, 0.4543, 0.2407], ["S", "6a", 0, 0, 0.1489], ["S", "6a", 0, 0, 0.3978], ["O", "6a", 0, 0, 0.198], ["O", "6a", 0, 0, 0.4479], ["O", "18b", 0.0655, 0.1936, 0.3806], ["O", "18b", 0.121, 0.4247, 0.2082], ["O", "18b", 0.1422, 0.4257, 0.4503], ["O", "18b", 0.1828, 0.4827, 0.2978]]}}, "notes_on_the_results": {"notes": ["Relaxed Na₃Li(SO₄)₂·6H₂O: space group R3c, 64 atoms in the primitive cell, 10.11 Å³ per atom, 1.93 g/cm³", "Neighbours: Na has 6 O at 2.40 to 2.69 Å [NaO₆ octahedron, uneven bonds, angles 77 to 105°]. Li has 4 O (1 at 1.94 and 3 at 1.98 Å) [LiO₄ tetrahedron]. H1, H2 and H4 have 1 O at 0.98 to 0.99 Å, and face 1 O at 1.81 to 1.92 Å (O–H···O 164 to 174°). H3 has 1 O at 0.99 Å, and faces 1 O at 1.72 Å (O–H···O 171°). S1 and S2 have 4 O at 1.47 to 1.51 Å. O1 has 1 S at 1.47 Å and 1 Li at 1.94 Å. O2 has 1 S at 1.49 Å and 3 Na at 2.69 Å. O3 and O6 have 1 S at 1.51 Å and 1 Na at 2.41 to 2.57 Å. O4 has 2 H at 0.98 and 0.99 Å (104° apart) and 2 Na at 2.40 and 2.42 Å (Na–O–Na 102°). O5 has 2 H at 0.99 Å (105° apart), 1 Li at 1.98 Å and 1 Na at 2.49 Å. The shortest Na–Na distance is 3.76 Å and Na–Li 3.86 Å.", "Formation energy: −1.376 eV per atom, from bcc Na (space group Im-3m), bcc Li (space group Im-3m), H₂ molecules, orthorhombic S₈ (space group Fddd) and O₂ molecules.", "Magnetism: no moments survive from a start with parallel spins.", "Band gap (PBE): 5.10 eV, direct, at Γ."]}, "run_times": {"this_calculation": ["The learned potential PET-MAD, first guess at the structure, which DFT may not use (64 atoms): 16 s on 4 vCPUs (Intel Xeon).", "PBE single point, 2 runs (64 atoms): 9 s (25 k-points, spin-polarised) and 12 s (108 k-points) on 16 vCPUs (AMD EPYC).", "PBE relaxation (64 atoms, 25 k-points, 8 steps): 35 s on 16 vCPUs (Intel Xeon).", "PBE single point with band energies (64 atoms, 16 k-points, bands at 26 k-points): 13 s on 16 vCPUs (AMD EPYC).", "PBE single point with band energies (64 atoms, 16 k-points, bands at 4 k-points): 15 s on 4 vCPUs (AMD EPYC).", "Together these used 20 vCPU-minutes."]}}